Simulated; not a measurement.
{"formula": "CrHf2S4", "space_group": "C2/m", "property": "band gap", "method": {"name": "HSE06, without phonons or spin–orbit coupling", "program": "dft", "known_error": "In our tests HSE06 left no gap in two magnets that are measured to have one of about 1 eV or more."}, "notes": ["The calculation keeps the crystal's symmetry, so it could miss a gap that needs orbitals or charges to order, or atoms to pair.", "The remaining notes are on the crystal's structure and ground state.", "Without a U, r²SCAN can turn an insulating sulfide or selenide with moments into a metal, as r²SCAN did GaV₄S₈ in our tests, though most such metals had no gap in HSE06 either.", "r²SCAN can give a metal moments that are too large, or that the real one lacks, and can choose the wrong order.", "r²SCAN puts the magnetic metals Cr, Fe and Co too low in energy beside many of their compounds, so this crystal's energy above the hull may be too high."], "values": {"band_gap_eV": 0.0}, "structure": {"cell": {"a": 13.626, "b": 3.556, "c": 6.157, "beta": 116.59}, "sites": [["Cr", "2a", 0, 0, 0], ["Hf", "4i", 0.2575, 0, 0.2537], ["S", "4i", 0.1223, 0, 0.7983], ["S", "4i", 0.3738, 0, 0.7131]], "relaxed_in": "r²SCAN", "starting_structure": "a guess, made by putting other elements into a known structure and scaling its cell"}, "ground_state": {"method": "r²SCAN", "program": "dft", "energy_above_hull_meV_per_atom": 27, "band_gap_eV": 0.0, "band_gap_with_spin_orbit_eV": 0.0, "magnetic_order": "antiferromagnetic"}, "run_times": {"this_property": ["HSE06 single point with band energies (14 atoms, 70 k-points, bands at 9 k-points, spin-polarised): 87 s on 16 vCPUs (AMD EPYC).", "HSE06 single point with band energies (14 atoms, 70 k-points, bands at 9 k-points, spin-polarised): 55 s on 32 vCPUs (AMD EPYC).", "PBEsol+U single point, 2 runs (14 atoms, 8 k-points, spin-polarised): 6 to 9 s each on 4 vCPUs (AMD EPYC).", "PBEsol+U search for the lowest filling of the orbitals (14 atoms, 8 k-points, spin-polarised, light settings): 53 s on 4 vCPUs (AMD EPYC).", "Together these used 57 vCPU-minutes."]}}